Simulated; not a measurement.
{"formula": "PdSi0.75Sn0.25", "space_group": "Pnma", "property": "random alloy", "of": {"alloy": "PdSi1-xSnx", "x": 0.25}, "method": {"name": "r²SCAN on a special quasirandom cell of 64 atoms, at 0 K and without the entropy of mixing", "program": "The DFT code, and icet 4.0 for the arrangement", "known_error": "We have no test on such alloys, and in our tests on eight alloys of two metals, the mixing energy missed the measured or fitted one by 17 meV per atom on average, and by 48 in Cu–Au."}, "notes": ["Neither end member was found to have moments, and the cell was calculated without spin.", "The distances are means over each shared site's 8 nearest atoms.", "r²SCAN puts grey tin, the reference for Sn, about 0.1 eV per atom too far below white tin, the metal (against the real difference in Mehl et al., arXiv:2010.07168). So a metal's formation energy can be about 0.1 eV too high for each Sn atom, as our fit to measured intermetallics also finds, with a wide scatter. That changes its energy above the hull only where elemental Sn is a competing phase."], "structure": {"cell": {"a": 5.76, "b": 3.545, "c": 6.261}, "sites": [["Pd", "4c", 0.003, 0.25, 0.1942], [{"Si": 0.75, "Sn": 0.25}, "4c", 0.1847, 0.25, 0.5758]], "relaxed_in": "r²SCAN", "starting_structure": "one between the relaxed PdSi and PdSn, both begun in the structure of PdSi, which is a measured one from the Crystallography Open Database"}, "values": {"mixing_energy_meV_per_atom": 41.1, "interaction_parameter_eV_per_shared_site": 0.439, "formation_energy_eV_per_atom": -0.468, "density_g_per_cm3": 8.17, "volume_Å3_per_atom": 15.98, "volume_above_vegards_law_percent": 0.7, "mean_nearest_neighbour_distances_Å": {"Pd–Si": 2.53, "Pd–Sn": 2.7, "Si–Si": 2.89, "Si–Sn": 2.98, "Sn–Sn": 3.02}}, "ground_state": {"method": "r²SCAN", "program": "dft", "energy_above_hull_meV_per_atom": 44}, "notes_on_the_results": {"notes": ["The mixing energy takes the end members on their usual meshes, and would be 40.0 meV per atom with them on the cell's own k-points. In our tests on small cells of metals, the k-points left errors of up to 4 meV per atom in the mixing energy.", "The structure is the supercell's average, in PdSi's symmetry, and the atoms lie up to 0.39 Å from its sites. A learned potential took the relaxation's first steps, and DFT finished it.", "The formation energy is relative to fcc Pd (ferromagnetic in r²SCAN, unlike the real metal; the moments lower that metal by about 10 meV per Pd atom), diamond Si and grey Sn."]}, "run_times": {"this_property": ["r²SCAN single point, 5 runs (8 atoms): from 6 s (280 k-points, light settings) to 14 s (90 k-points, spin-polarised) on 4 vCPUs, summing to 52 s.", "r²SCAN relaxation (8 atoms, 320 k-points, 6 steps): 20 s on 4 vCPUs (Intel Xeon Platinum 8488C).", "r²SCAN single point with band energies (8 atoms, 400 k-points, bands at 315 k-points): 14 s on 4 vCPUs (Intel Xeon 6975P-C).", "The learned potential PET-MAD, first guess at the structure, which DFT may not use (8 atoms): 12 s on 4 vCPUs (AMD EPYC).", "r²SCAN single point, 6 runs (8 atoms): from 8 s (60 k-points, spin-polarised) to 29 s (1,000 k-points) on 4 vCPUs (AMD EPYC), summing to 90 s.", "r²SCAN single point, 2 runs: 14 s (8 atoms, 1,000 k-points) and 6.1 min (64 atoms, 5×5×5 k-mesh) on 16 vCPUs (AMD EPYC).", "r²SCAN relaxation, 2 runs: 10 s (8 atoms, 240 k-points, 6 steps) and 6.1 min (64 atoms, 48 k-points, 5 steps) on 16 vCPUs.", "r²SCAN single point with band energies (8 atoms, 300 k-points, bands at 256 k-points): 9 s on 16 vCPUs (AMD EPYC).", "The learned potential PET-MAD, relaxations of the shaken end members, with the choice of their supercell (64 atoms): 54 s on 4 vCPUs (AMD EPYC).", "icet and the learned potential PET-MAD, search for a special quasirandom structure, and its relaxation to start DFT from (64 atoms): 87 s on 4 vCPUs (AMD EPYC).", "Together these used 3.8 vCPU-hours.", "Its runs, timed or not, include those on its pure end members."]}}